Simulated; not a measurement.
{"formula": "Pb2CuPuO8", "space_group": "C2/m", "property": "Bader charges", "method": {"name": "r²SCAN+U (U = 3 eV on Cu), with Bader's analysis of the density", "program": "our DFT code", "known_error": "In our tests on over 100 crystals, our DFT code's and VASP's mean charges of an element differed by 0.01 e in the median, and by about 0.3 e at most, in perchlorates, where our DFT code's match a calculation with all the electrons."}, "notes": ["Sites are numbered by element in the order of the structure's list, and are given only where an element's atoms differ by 0.05 e or more.", "A Bader charge is not an oxidation state: in a salt it's usually smaller, and in an alloy it also counts how the atoms share the space.", "Our own script averages the atoms' charges, and gives any maximum of the density on a bond between two like atoms of a non-metal or metalloid to those atoms.", "The values leave out spin–orbit coupling.", "The remaining notes are on the crystal's structure and ground state.", "A partly filled 5f shell has several states in r²SCAN, and a calculation can end in one that is up to 0.1 eV per atom above the lowest, with another gap and another ranking of the magnetic orders.", "r²SCAN puts the filled 5f levels of plutonium too high and the empty ones too low, so the real gap may be much wider than r²SCAN's, as it was by 1.5 to 2 eV in our tests of three dioxides.", "r²SCAN+U can choose the wrong magnetic order, or give one to a crystal that really has none.", "Where Cu is beyond divalent, the gap and the moments can be false: r²SCAN with a U gave both to LaCuO₃, whose films are paramagnetic metals (Wang et al., arXiv:2504.07369, 2025)."], "caution": "The crystal's structure or ground state is in some doubt; see the notes after the results.", "values": {"mean_charges_e": {"Pb": 2.14, "Cu": 1.26, "Pu": 2.73, "O": -1.03}, "charges_of_unlike_sites_e": {"O1": -1.04, "O2": -1.09, "O3": -1.09, "O4": -0.91}, "mean_basin_volumes_Å3": {"Pb": 14.7, "Cu": 10.4, "Pu": 13.8, "O": 14.1}}, "structure": {"cell": {"a": 7.356, "b": 7.011, "c": 6.502, "beta": 96.38}, "sites": [["Pb", "4i", 0.4581, 0, 0.2374], ["Cu", "2a", 0, 0, 0], ["Pu", "2c", 0, 0, 0.5], ["O", "4g", 0, 0.296, 0], ["O", "4h", 0, 0.3102, 0.5], ["O", "4i", 0.1688, 0, 0.2424], ["O", "4i", 0.1992, 0, 0.6955]], "relaxed_in": "r²SCAN+U (U = 3 eV on Cu)", "starting_structure": "a calculated one from the Alexandria database"}, "ground_state": {"method": "r²SCAN+U", "program": "our DFT code", "energy_above_hull_meV_per_atom": 48, "magnetic_order": "antiferromagnetic"}, "notes_on_the_results": {"notes": ["The remaining notes are on the crystal's structure and ground state.", "The ground state's moments on plutonium are the spins alone, without the orbital moments that spin–orbit coupling brings. The real moments on plutonium, and their order, may be quite different, or they may vanish."]}, "run_times": {"this_property": ["Our DFT code, r²SCAN+U single point with Bader charges (24 atoms, 128 k-points, spin-polarised): 4.2 min on 16 vCPUs (Intel Xeon)."]}}